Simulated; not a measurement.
{"formula": "Ag5MnBr12", "space_group": "C2/m", "property": "orbital make-up of the electronic states", "method": {"name": "r²SCAN+rVV10, with Löwdin's projections of the states", "program": "our DFT code", "known_error": "In our tests on 61 crystals, our DFT code and VASP agreed within 0.05 eV on a centre and 1 point on a share nine times in ten, but another choice of orbitals often changes a share by 10 to 60% of itself, and typically moves a centre by 0.1 eV, or by 0.3 for an early metal's d and 0.7 for a metal's p."}, "notes": ["Our DFT code projects the states on free atoms' orbitals, made orthogonal by Löwdin's method, and our own script averages over energy, so counts and shares are approximate.", "A shell's centre is the mean energy of the middle 80% of its filled states, over all its element's atoms, and its marks are the means around their 10% and 90% points. Its count includes its share of the bonds, so a formally empty shell has one too.", "Energies are from the Fermi level, and states are counted down to −12 eV, or −17 for Br 4p. A shell may have gaps between its marks, so its centre is a mean and needn't be a level. Weight in a distant band can pull a mark far out, and the centre too.", "Densities of states are of both spins, and are converged to about 5%, except beside narrow peaks and in dips. Those at the Fermi level are averaged over about 0.1 eV, so beside a steep edge they take in its tail.", "The rest of the states lies in shells that aren't named, such as most elements' outer s, or in no orbital, as between the atoms. Most metals' empty p shells aren't projected on, so their neighbours' counts and shares take in part of that weight.", "These states are calculated without spin–orbit coupling, which would split Br 4p.", "The remaining notes are on the crystal's structure and ground state.", "Without a U, r²SCAN+rVV10 can turn an insulating oxide or halide with moments into a metal.", "r²SCAN+rVV10 can give a metal moments that are too large, or that the real one lacks, and can choose the wrong order."], "values": {"filled_shells": {"Ag 4d": {"electrons_per_atom": 9.7, "centre_eV": -3.19, "lower_mark_eV": -4.4, "upper_mark_eV": -1.3}, "Mn 3d": {"electrons_per_atom": 5.2, "centre_eV": -3.32, "lower_mark_eV": -4.4, "upper_mark_eV": -1.4}, "Br 4p": {"electrons_per_atom": 5.4, "centre_eV": -2.44, "lower_mark_eV": -4.4, "upper_mark_eV": -0.4}}, "states_at_the_fermi_level_per_eV_per_atom": 0.62, "mean_states_per_eV_per_atom_in_ranges_from_the_fermi_level": {"−1.5 to 0 eV": 0.87, "−0.3 to 0 eV": 1.08, "0 to 0.3 eV": 0.54, "0 to 1.5 eV": 0.18}, "shares_at_the_fermi_level_percent": {"Br 4p": 71, "Ag 4d": 24, "Mn 3d": 4, "the rest": 1}, "states_at_the_fermi_level_per_eV_per_atom_of_its_element": {"Ag 4d": 0.55, "Mn 3d": 0.39, "Br 4p": 0.66}}, "structure": {"cell": {"a": 6.615, "b": 12.043, "c": 12.223, "beta": 79.66}, "sites": [["Ag", "2a", 0, 0, 0], ["Ag", "4g", 0, 0.3328, 0], ["Ag", "4h", 0, 0.1688, 0.5], ["Mn", "2d", 0, 0.5, 0.5], ["Br", "4i", 0.1676, 0, 0.6262], ["Br", "4i", 0.2683, 0, 0.1293], ["Br", "8j", 0.1304, 0.3464, 0.6242], ["Br", "8j", 0.2293, 0.1678, 0.8704]], "relaxed_in": "r²SCAN+rVV10", "starting_structure": "a calculated one from the Alexandria database"}, "ground_state": {"method": "r²SCAN+rVV10", "program": "our DFT code", "energy_above_hull_meV_per_atom": 40, "magnetic_order": "ferrimagnetic"}, "notes_on_the_results": {"notes": ["Within 1.5 eV of the Fermi level the density of states, per eV and atom and averaged over about 0.1 eV, is highest (1.34) at −0.30 eV. It stays above half of that from −0.78 to −0.03 eV. Within 1.5 eV of the Fermi level it is lowest (0.000) at +1.35 eV."]}, "run_times": {"this_property": ["Our DFT code, r²SCAN+rVV10 single point with density of states (18 atoms, 108 k-points, 864-point k-mesh for the density of states, spin-polarised): 4.8 min on 16 vCPUs (Intel Xeon)."]}}